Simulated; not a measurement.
{"formula": "Ba6RhP2Cl3", "space_group": "C2/m", "property": "electric field gradients and quadrupole couplings", "method": {"name": "r²SCAN+rVV10", "program": "dft", "known_error": "In our tests on 74 crystals, 83 quadrupole couplings of various elements lay typically 10% from the measured ones, and within 25% four times in five, though small ones can be far off."}, "notes": ["The gradients are for atoms at rest. Vzz is the tensor's principal value of largest size. A coupling is the size of eQVzz/h, for the isotope's tabulated quadrupole moment Q (Stone, IAEA, INDC(NDS)-0833, 2021). A site's number counts its element's sites in the structure's order.", "The remaining notes are on the crystal's structure and ground state.", "In our tests on compounds of Rh, Ir, Pd, Pt or Au with oxygen or a halogen, the gap in r²SCAN+rVV10 was typically 30 to 50% narrower than HSE06's, which may itself be too wide."], "caution": "Some of these results are doubtful; see the notes after them.", "values": {"sites": {"Ba1": {"Vzz_1e21_V_per_m2": 8.14, "asymmetry": 0.56, "isotope": "137Ba", "quadrupole_coupling_size_MHz": 46.4, "highest_NQR_line_MHz": 24.4}, "Ba2": {"Vzz_1e21_V_per_m2": 7.95, "asymmetry": 0.53, "isotope": "137Ba", "quadrupole_coupling_size_MHz": 45.4, "highest_NQR_line_MHz": 23.7}, "Rh": {"Vzz_1e21_V_per_m2": 0.22, "asymmetry": 0.81}, "P": {"Vzz_1e21_V_per_m2": 1.62, "asymmetry": 0.01}, "Cl1": {"Vzz_1e21_V_per_m2": -1.12, "asymmetry": 0.53, "Vzz_axis": "at 52° to its shortest bond (to Ba)", "isotope": "35Cl", "quadrupole_coupling_size_MHz": 2.22, "highest_NQR_line_MHz": 1.16}, "Cl2": {"Vzz_1e21_V_per_m2": -1.12, "asymmetry": 0.28, "Vzz_axis": "at 52° to its shortest bond (to Ba)", "isotope": "35Cl", "quadrupole_coupling_size_MHz": 2.21, "highest_NQR_line_MHz": 1.12}}}, "structure": {"cell": {"a": 7.916, "b": 13.711, "c": 7.948, "beta": 109.4}, "sites": [["Ba", "4i", 0.2504, 0, 0.7789], ["Ba", "8j", 0.2364, 0.1623, 0.2223], ["Rh", "2a", 0, 0, 0], ["P", "4g", 0, 0.3333, 0], ["Cl", "2d", 0, 0.5, 0.5], ["Cl", "4h", 0, 0.1678, 0.5]], "relaxed_in": "r²SCAN+rVV10", "starting_structure": "a calculated one from the Alexandria database"}, "ground_state": {"method": "r²SCAN+rVV10", "program": "dft", "energy_above_hull_meV_per_atom": 0, "magnetic_order": "none"}, "notes_on_the_results": {"notes": ["By Löwdin's projections, Cl1's p orbital along the axis of Vzz holds 1.83 electrons, and the two across it 1.83 each on average; Cl2's p orbital along the axis of Vzz holds 1.83 electrons, and the two across it 1.83 each on average. These counts move charge from anions to cations, so they compare only between sites with like neighbours, and to about 0.03 electron. In our tests an imbalance of under 0.2 electron followed the gradient poorly.", "Where the asymmetry is near 1, Vzz's sign and axis say little."]}, "run_times": {"this_property": ["r²SCAN+rVV10 single point with electric field gradients (12 atoms, 96 k-points): 15 s on 16 vCPUs (Intel Xeon).", "r²SCAN+rVV10 single point (12 atoms, 96 k-points): 22 s on 16 vCPUs (Intel Xeon).", "Together these used 9.9 vCPU-minutes."]}}